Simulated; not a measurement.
{"formula": "TlSbS2", "space_group": "P-1", "property": "relaxed structure and ground state", "method": {"name": "revPBE+D3", "program": "dft", "in_general": "The crystal is relaxed with density functional theory in a plane-wave PAW code, using revPBE+D3, with spin. That is revPBE, a GGA functional, with the D3(BJ) correction for dispersion forces. DFT starts from a learned potential's guess (PET-MAD or PET-OMat) where that lies near the starting structure, and from the starting structure too where the guess goes far. A few collinear magnetic orders are tried wherever a moment survives, and the relaxation keeps the starting symmetry unless such an order lowers it. All this is at 0 K, for perfectly ordered crystals, without zero-point energy, spin–orbit coupling or a Hubbard U.", "caveats": ["Spin–orbit coupling, which is left out, may narrow this gap. In our tests on 202 insulators with thallium, pooled over methods from PBE and r²SCAN to hybrids and G₀W₀, it took 0.15 eV off the gap in the median, and up to 1.0."]}, "caution": "Some of these results are doubtful; see the notes after them.", "values": {"volume_Å3_per_atom": 27.83, "density_g_per_cm3": 5.82, "formation_energy_eV_per_atom": -0.391, "band_gap_eV": 1.45, "least_direct_gap_eV": 1.47, "magnetic_order": "none"}, "structure": {"cell": {"a": 6.288, "b": 6.417, "c": 11.909, "alpha": 102.2, "beta": 99.28, "gamma": 103.53}, "sites": [["Tl", "2i", 0.0682, 0.3138, 0.1598], ["Tl", "2i", 0.3956, 0.7204, 0.5806], ["Sb", "2i", 0.1069, 0.2234, 0.6512], ["Sb", "2i", 0.4662, 0.7873, 0.0901], ["S", "2i", 0.0882, 0.1723, 0.4092], ["S", "2i", 0.1422, 0.2296, 0.8784], ["S", "2i", 0.4745, 0.8098, 0.8613], ["S", "2i", 0.4982, 0.7894, 0.3248]], "relaxed_in": "revPBE+D3", "starting_structure": "a measured one from the Crystallography Open Database", "before_relaxation": {"space_group": "P-1", "cell": {"a": 6.123, "b": 6.293, "c": 11.838, "alpha": 101.34, "beta": 98.39, "gamma": 103.21}, "sites": [["Tl", "2i", 0.0616, 0.3084, 0.1619], ["Tl", "2i", 0.3944, 0.7154, 0.582], ["Sb", "2i", 0.0961, 0.2163, 0.6583], ["Sb", "2i", 0.4641, 0.7844, 0.093], ["S", "2i", 0.088, 0.18, 0.4044], ["S", "2i", 0.132, 0.221, 0.8806], ["S", "2i", 0.485, 0.811, 0.8603], ["S", "2i", 0.499, 0.778, 0.3231]]}}, "measured": ["Measured at an unlisted temperature: a = 6.123 Å, b = 6.293 Å, c = 11.838 Å, α = 101.34°, β = 98.39° and γ = 103.21° (Rey et al., Acta Crystallographica C, 1983; COD 9007704). The relaxed volume is 4.4% larger. In the measured cell, the relaxed fractional coordinates put every atom within 0.13 Å of its measured place."], "notes_on_the_results": {"notes": ["Relaxed TlSbS₂: space group P-1, 16 atoms in the primitive cell, 27.83 Å³ per atom, 5.82 g/cm³", "Neighbours: Tl1 has 7 S at 3.19 to 3.57 Å. Tl2 has 6 S at 2.98 to 3.58 Å, 1 Sb at 3.62 Å and 1 Tl at 3.70 Å [1 more S at 3.84 Å]. Sb1 has 4 S at 2.44 to 2.81 Å and 1 Tl at 3.62 Å [SbS₄, all to one side, with angles of 84 to 173°]. Sb2 has 4 S (1 at 2.45, 1 at 2.46 and 2 at 2.77 Å, the nearest two 100° apart) [SbS₄, with angles of 86 to 175°]. S1 has 2 Sb at 2.44 and 2.81 Å (96° apart) and 4 Tl at 3.13 to 3.58 Å. S2 and S4 have 2 Sb at 2.46 to 2.77 Å and 3 Tl at 2.98 to 3.57 Å. S3 has 2 Sb at 2.45 and 2.77 Å (93° apart) and 3 Tl (1 at 3.19, 1 at 3.21 and 1 at 3.27 Å). The shortest Sb–Sb distance is 3.77 Å.", "DFT ends in this structure from a learned potential's guess. From the starting structure it ends in a similar one, which isn't clearly lower.", "Formation energy: −0.391 eV per atom, from hcp Tl (space group P6_3/mmc), rhombohedral Sb (space group R-3m) and orthorhombic S₈ (space group Fddd).", "D3's coefficients for Tl aren't steady in this crystal. As its lengths go from 85% to 102%, their change moves D3's energy by 36 meV per atom, by the program s-dftd3. In our tests of HSE06+D3, crystals in which it moved by over 8 meV per atom typically came out 2% larger in volume than in r²SCAN+rVV10, and others 3% smaller. So this cell and its energy may be false.", "Magnetism: no moments survive from a start with parallel spins.", "Band gap (revPBE+D3): 1.45 eV, indirect, from a point near k = (−0.42, 0.14, 0.11) to a point near k = (−0.42, 0.13, 0.19). At their nearest, the two edges' k-points lie 0.04 Å⁻¹ apart. The least direct gap is 1.47 eV, at a point near k = (−0.42, 0.13, 0.16). Spin–orbit coupling, which is left out, may narrow this gap. In our tests on 202 insulators with thallium, pooled over methods from PBE and r²SCAN to hybrids and G₀W₀, it took 0.15 eV off the gap in the median, and up to 1.0. Here k is in the reciprocal axes of the conventional cell."], "on_the_method": {"caveats": ["D3's coefficients for Tl aren't steady in this crystal. As its lengths go from 85% to 102%, their change moves D3's energy by 36 meV per atom, by the program s-dftd3. In our tests of HSE06+D3, crystals in which it moved by over 8 meV per atom typically came out 2% larger in volume than in r²SCAN+rVV10, and others 3% smaller. So this cell and its energy may be false.", "D3's coefficients change steeply with this crystal's size, which may have given it a false cell, energy, modulus or magnetic order."]}}, "run_times": {"this_calculation": ["revPBE+D3 single point, 2 runs (16 atoms, 24 k-points, spin-polarised): 49 to 52 s each on 4 vCPUs (Intel Xeon).", "revPBE+D3 relaxation, 5 runs (16 atoms): from 5 s (18 k-points, 5 steps) to 25 s (105 k-points, 5 steps) on 16 vCPUs, summing to 62 s.", "revPBE+D3 relaxation (16 atoms, 18 k-points, 7 steps): 28 s on 4 vCPUs (Intel Xeon).", "revPBE+D3 single point with band energies (16 atoms, 24 k-points, bands at 132 k-points): 24 s on 16 vCPUs (Intel Xeon).", "revPBE+D3 single point with band energies, 2 runs (16 atoms, 24 k-points): 20 s (bands at 25 k-points) and 23 s (bands at 30 k-points) on 4 vCPUs (Intel Xeon).", "s-dftd3, D3 dispersion energies at several volumes (16 atoms): 1 s on 4 vCPUs (AMD EPYC).", "Together these used 34 vCPU-minutes."]}}